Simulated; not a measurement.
{"formula": "RhSbSe3", "space_group": "Pnma", "property": "Mössbauer parameters", "of": {"nucleus": "121Sb"}, "method": {"name": "r²SCAN", "program": "dft", "known_error": "In our tests its isomer shifts missed 16 measured ones by 0.5 mm/s on average, and its quadrupole couplings missed 83 measured ones of various elements, three of them Sb's, by 10% in the median."}, "notes": ["The parameters are for atoms at rest. Velocities are for the γ ray of 37.13 keV. The coupling is eQVzz, for the ground level's tabulated quadrupole moment Q of −543 mb (Stone, IAEA, INDC(NDS)-0833, 2021).", "The isomer shift is against InSb, from the density at the nucleus by a straight line that is fitted to the measured shifts of 16 sites. In our tests that line put InSb itself at +0.47 mm/s, and not at zero. How well it ranks similar crystals hasn't been tested.", "Spin–orbit coupling is left out, which can move the gradients at and beside Sb. In our tests it moved some heavy elements' by next to nothing, and Bi's in Bi₂Se₃ by over half."], "caution": "The crystal's structure or ground state is in some doubt; see the notes after the results.", "structure": {"cell": {"a": 9.211, "b": 3.828, "c": 13.118}, "sites": [["Rh", "4c", 0.1635, 0.25, 0.047], ["Sb", "4c", 0.013, 0.25, 0.666], ["Se", "4c", 0.1752, 0.25, 0.4911], ["Se", "4c", 0.2963, 0.25, 0.2111], ["Se", "4c", 0.4948, 0.25, 0.602]], "relaxed_in": "r²SCAN", "starting_structure": "a calculated one from the Alexandria database"}, "values": {"sites": {"Sb": {"isomer_shift_mm_per_s": -5.14, "quadrupole_coupling_mm_per_s": 9.85, "Vzz_1e21_V_per_m2": -22.5, "asymmetry": 0.15, "Vzz_axis": "at 56° to its shortest bond (to Se)"}}}, "ground_state": {"method": "r²SCAN", "program": "dft", "energy_above_hull_meV_per_atom": 24, "magnetic_order": "none"}, "notes_on_the_results": {"notes": ["By Löwdin's projections, Sb's valence shell holds 1.86 s and 2.57 p electrons, of which the p orbital along the axis of Vzz holds 0.98 electrons, and the two across it 0.79 each on average. These counts move charge from anions to cations, so they compare only between sites with like neighbours, and to about 0.03 electron. In our tests an imbalance of under 0.2 electron followed the gradient poorly. In a few test crystals an s electron was worth about −19 mm/s of shift, and a p electron +1.", "The remaining notes are on the crystal's structure and ground state.", "Without spin–orbit coupling, a narrow gap in r²SCAN of a compound of Sb, Te, Hg or Tl can be too wide as well as too narrow."]}, "run_times": {"this_property": ["r²SCAN single point with electric field gradients (20 atoms, 84 k-points): 40 s on 4 vCPUs (AMD EPYC).", "r²SCAN single point (20 atoms, 84 k-points): 62 s on 4 vCPUs (AMD EPYC).", "Together these used 6.8 vCPU-minutes."]}}